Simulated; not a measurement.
{"step": "CH2CH(CH)O* → CH2CHO* + CH*", "face": "Pt(111)", "about": "Part of a network of reactions for the thermal atomic layer deposition of Pt on itself. The slab was cut from the crystal at rev-vdW-DF2's lattice (a = 3.954 Å), and is 6.8 Å thick, with its lowest 50% of atoms held. In rev-vdW-DF2's tests of this slab with Cl, CO and an adatom, a finer k-mesh than the energies' moved an energy of adsorption by up to 0.02 eV (1.5%), a wider cell (where the site was the same) by 0.03 eV (1.7%), and more held layers by 0.04 eV (2.7%), where the percentages are of those energies' mean size.", "method": "Plane-wave PAW DFT in our DFT code. rev-vdW-DF2 made the structures and vibrations, from starts that learned potentials proposed, and r²SCAN+rVV10, optB88-vdW and RPBE are single points on those structures. optB88-vdW is close kin to rev-vdW-DF2, so their agreement shows little, and RPBE has no dispersion, so it binds large fragments too weakly. A star marks what is adsorbed. Each fragment is alone in its cell on a clean face, where a film that grows is crowded and rough. Energies are electronic, with no zero-point energy unless they say so. The slab is Pt76, with its lowest 38 atoms held, in a cell of 1.29 nm² by 25 Å, with a dipole correction. Its k-mesh is 2×2 shifted for structures and 3×3 shifted for energies, which are extrapolated from a Gaussian smearing of 0.2 eV. Each energy had a search for lower electronic states. rev-vdW-DF2's also tested for a magnet, and the other methods have spin only where it found one. Wavenumbers are with the slab held still, so by the reduced mass the stretch of a bond to one of its atoms is too low, by up to about half where that atom is much the lighter. Reactants and products are each at their lowest found, and apart, from runs that aren't among those timed here. Atoms count as bonded within 1.22 times the sum of their covalent radii plus 0.1 Å, and hollows of different stacking aren't told apart.", "search": "The learned potential PET-MAD began 18 scans and 40 guesses with the bonds half made, and refined the lowest, which it also tried at 24 other places. Another learned potential climbed from 32 copies of the lowest tops. DFT tried 3 of the lowest paths, and a lower one may exist. Moves between sites and conformers are taken to be faster than the step. One calculator jumped between all these structures, which is the likely cause of any warning on its trajectory's energy.", "known_errors": ["Against 15 barriers of small molecules on Ru, Rh, Ir and NiAl, derived from measurements (three are those of functionals that match molecular beams, one of them RPBE), the mean absolute error was 0.41 eV (46% of the mean size) in rev-vdW-DF2, 0.50 (55%) in r²SCAN+rVV10, 0.35 (39%) in optB88-vdW and 0.16 (18%) in RPBE. On average rev-vdW-DF2 put the 7 from the gas 0.56 eV (77%) too low, the 5 splittings on the surface 0.29 eV (31%) too low and the 3 recombinations 0.28 eV (22%) too high. In rev-vdW-DF2, 29 differences between them of over 0.2 eV (0.87 on average) were 58% off, and 86% had the right sign. So rev-vdW-DF2 missed our pass mark (0.2 eV and 25%, with differences under 50% off and 85% right in sign). RPBE met it. Trends between faces are barely tested. No measured case had a halogen, a precursor or a large ligand, or was on Mo or a silicide.", "A random 162 steps were searched again on PET-MAD alone, about three times as hard and from another seed. In rev-vdW-DF2 its top was over 0.1 eV lower (about 14% of a typical barrier) in 24, and that much higher in 11. Only 10 of the lower ones were converged saddles that lead to the products, and those were at most 0.5 eV lower.", "As a test of the program alone, VASP made r²SCAN+rVV10 single points on the same structures for 1099 steps of smaller fragments without spin. Its barriers differed from our DFT code's by a mean 0.004 eV (0.6% of their mean size), and by at most 0.03."], "outcome": "The top is a saddle that was converged on DFT's forces, with a negative curvature along its mode. DFT relaxations from its two sides gave the structures before and after it. Those could stop at 0.05 eV/Å, so either may be a shelf and no true minimum.", "top_above_the_reactants_eV": {"rev-vdW-DF2": 0.52, "r²SCAN+rVV10": 0.53, "optB88-vdW": 0.59, "RPBE": 0.56, "range": "0.07 eV, 13% of their mean size (0.07 eV without RPBE)"}, "reaction_energy_eV": {"rev-vdW-DF2": -1.22, "r²SCAN+rVV10": -1.31, "optB88-vdW": -1.21, "RPBE": -1.37, "range": "0.16 eV, 13% of their mean size (0.10 eV without RPBE)", "signs": "agree"}, "rates": {"about": "By transition-state theory, at kT/h over the highest in free energy of the top and the two sides, with no tunnelling, diffusion or count of equivalent paths. Where two fragments meet, a constant is per site, and is to be multiplied by both coverages. The adsorbate's atoms vibrate harmonically on a rigid slab, with imaginary modes and those under 50 cm⁻¹ raised to that, which understates the entropy of what is loosely bound.", "°C": [200, 300, 400], "forward": {"rev-vdW-DF2_zero_point_change_to_the_top_eV": -0.08, "rev-vdW-DF2_prefactor_over_the_top_at_300_°C_per_s": "1.7e+13", "log10_rate_constant_per_s": {"rev-vdW-DF2": [8.5, 9.4, 10.0], "r²SCAN+rVV10": [8.3, 9.3, 9.9], "optB88-vdW": [7.7, 8.7, 9.5], "RPBE": [8.0, 9.0, 9.7], "range": [0.8, 0.7, 0.5], "range_without_RPBE": [0.8, 0.7, 0.5]}}, "backward": {"rev-vdW-DF2_zero_point_change_to_the_top_eV": -0.01, "rev-vdW-DF2_prefactor_over_the_top_at_300_°C_per_s": "1.0e+12", "log10_rate_constant_per_s": {"rev-vdW-DF2": [-6.4, -3.2, -0.9], "r²SCAN+rVV10": [-7.5, -4.1, -1.7], "optB88-vdW": [-7.1, -3.8, -1.4], "RPBE": [-8.5, -4.9, -2.4], "range": [2.1, 1.7, 1.5], "range_without_RPBE": [1.1, 0.9, 0.8]}}}, "in_rev-vdW-DF2": {"apart": {"CH2CH(CH)O*": "C to 2 Pt; C to 1 Pt; O to 1 Pt", "CH2CHO*": "C to 1 Pt; O to 1 Pt", "CH*": "C to 3 Pt"}, "along_the_path": {"before": {"eV_against_the_top_on_the_structures_mesh": -0.34, "parting_C1–C3_Å": 1.53, "bonded": "C to 2 Pt; C to 1 Pt; O to 1 Pt"}, "top": {"eV_against_the_top_on_the_structures_mesh": 0.0, "parting_C1–C3_Å": 1.87, "bonded": "C to 3 Pt; C to 1 Pt; O to 1 Pt"}, "after": {"eV_against_the_top_on_the_structures_mesh": -1.28, "parting_C1–C3_Å": 3.06, "bonded": "C to 3 Pt; C to 1 Pt; O to 1 Pt"}}, "at_the_top": {"bonds_to_the_slab_Å": {"C1–Pt(s)": [1.98, 2.1, 2.3], "C5–Pt(s)": [2.1], "O8–Pt(s)": [2.06]}, "own_bonds_Å": {"C1–H2": 1.11, "C1–C3": 1.87, "C3–H4": 1.11, "C3–C5": 1.49, "C5–H6": 1.1, "C5–H7": 1.1, "C3–O8": 1.33}, "bader_charge_e": -0.38, "bader_charges_e": {"C1": -0.3, "H2": 0.09, "C3": 0.68, "H4": 0.06, "C5": -0.06, "H6": 0.06, "H7": 0.05, "O8": -0.97}, "work_function_eV": {"clean": 5.95, "with_it": 5.35}, "d_band_centre_of_the_bonded_atoms_when_clean_eV": -2.18, "largest_move_of_a_slab_atom_Å": 0.3, "wavenumbers_cm-1": "588i 138 151 216 353 410 427 481 541 587 752 779 858 914 943 1033 1081 1200 1291 1380 2854 2913 2926 3040", "structure_Å": "C1 0.00 0.00 1.35; H2 -0.45 0.67 2.12; C3 0.47 -1.41 2.48; H4 0.64 -0.91 3.45; C5 -0.86 -2.04 2.25; H6 -0.85 -3.14 2.32; H7 -1.68 -1.59 2.82; O8 1.56 -2.03 2.06; Pt(s) 1.42 0.37 0.03; Pt(s) -1.03 -1.46 0.24; Pt(s) -1.26 1.42 0.04; Pt(s) 1.66 -2.53 0.07"}}, "run_times": ["a search for a fragment's poses with the learned potential PET-MAD (84 atoms): 680 s on 16 vCPUs (Intel Xeon).", "a search for a step's saddles with the learned potential PET-MAD (84 atoms): 890 s on 16 vCPUs (AMD EPYC).", "rev-vdW-DF2 search for a saddle and its ends in our DFT code, with the learned potential PET-MAD choosing the steps (84 atoms): 1,393 s on 16 vCPUs (AMD EPYC).", "rev-vdW-DF2 relaxation of a slab in our DFT code (76 atoms): 85 s on 16 vCPUs (Intel Xeon).", "rev-vdW-DF2 single point on a slab in our DFT code, with a search for lower electronic states, 3 runs (76 to 84 atoms): 26 to 608 s each on 16 vCPUs (AMD EPYC).", "r²SCAN+rVV10 single point on a slab in our DFT code, with a search for lower electronic states, 2 runs (76 to 84 atoms): 201 to 379 s each on 16 vCPUs (AMD EPYC).", "optB88-vdW single point on a slab in our DFT code, with a search for lower electronic states, 2 runs (76 to 84 atoms): 106 to 340 s each on 16 vCPUs (AMD EPYC, Intel Xeon).", "RPBE single point on a slab in our DFT code, with a search for lower electronic states, 2 runs (76 to 84 atoms): 75 to 88 s each on 16 vCPUs (AMD EPYC, Intel Xeon).", "searches for saddles and their ends with a learned potential, and not DFT (84 atoms): 21 s on one shared H100.", "rev-vdW-DF2 force constants of an adsorbate by finite differences in our DFT code, 2 runs (84 atoms): 570 to 691 s each on 16 vCPUs (AMD EPYC)."]}